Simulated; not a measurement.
{"formula": "LaSb5O12", "space_group": "R-3m", "property": "point defect", "of": {"defect": "N on O's site", "site": ["O", "18h", 0.1316, 0.8684, 0.7167]}, "method": {"name": "HSE06 supercell at one k-point, with the atoms held where r²SCAN left them after a search in PBEsol, and corrected for its size", "program": "VASP 6.6.1, with our DFT code for the band gap and the permittivities, and pydefect 0.10.1 for the correction", "known_error": "Only two deep acceptors' levels were checked, which were 0.06 and 0.13 eV deeper than measured."}, "notes": ["Only the nearest neighbours are listed, so longer bonds may be left out.", "The remaining notes are on the crystal's structure and ground state.", "The gap in r²SCAN is typically 20 to 30% too narrow, by our tests."], "caution": "Some of these results are doubtful; see the notes after them.", "structure": {"cell": {"a": 7.306, "c": 16.551}, "sites": [["La", "3a", 0, 0, 0], ["Sb", "6c", 0, 0, 0.3476], ["Sb", "9d", 0.5, 0, 0.5], ["O", "18h", 0.1247, 0.8753, 0.1338], ["O", "18h", 0.1316, 0.8684, 0.7167]], "relaxed_in": "r²SCAN", "starting_structure": "a measured one from the Crystallography Open Database"}, "values": {"host_band_gap_eV": 4.7, "stable_charges": null, "transition_levels": [{"charges": "+3/+2", "above_valence_band_eV": 0.47, "below_conduction_band_eV": 4.23}, {"charges": "+2/0", "above_valence_band_eV": null, "below_conduction_band_eV": null}, {"charges": "0/-1", "above_valence_band_eV": 2.07, "below_conduction_band_eV": 2.63}]}, "ground_state": {"method": "r²SCAN", "program": "our DFT code", "energy_above_hull_meV_per_atom": 0, "magnetic_order": "none"}, "notes_on_the_results": {"notes": ["Charges from +3 to −1 were calculated, in a supercell of 72 atoms whose images lie 10.1 Å apart. There, at one mean-value k-point, away from Γ, VASP relaxed 19 defect structures with PBEsol, and then, with r²SCAN, the best at each charge that the defect held. A relaxation stops, often at its first step in the second functional, once it is predicted to gain under 4 meV more in the first or 8 meV in the second, and that gain is counted. One that runs out of steps may have up to 50 meV left. The size correction (after Kumagai and Oba) uses a static permittivity of 11.0 to 12.7 by axis. Of two sites it is on the one that is lowest at a charge of −1, by 0.01 eV in PBEsol. Its other charges were started only there, and on another site its levels may differ.", "VASP then ran HSE06 on five of the defect's structures and on the perfect cell, with the atoms held. Those are the states that were stable in r²SCAN or might become so, and the hybrid hasn't tested any other charge. The valence-band top is the perfect cell's highest level, moved by r²SCAN's step from its k-point to the true top, and the gap of 4.7 eV is HSE06's by our DFT code. These values leave out spin–orbit coupling, which hardly changes the ground state's gap.", "The study in r²SCAN has these doubts. The closed shell at a charge of +1 came out unstable beside a stable open one, from whose structure it wasn't started. So a lower form or spin of it may have been missed, and its energy and levels aren't settled. The hybrid ran only on its structures, so a level beside a charge of +1 isn't settled here either.", "As the Fermi level rises through the gap, the defect's charge seems to go from +3 to +2, then 0, then −1. (+3/+2) lies 0.47 eV above the valence-band top and 4.23 eV below the conduction-band bottom. (+2/0) isn't settled, and came out 0.78 eV above the valence-band top and 3.92 eV below the conduction-band bottom. It takes more than one electron at once (negative U), and there the charge +1 lies 0.54 eV higher. (0/−1) lies 2.07 eV above the valence-band top and 2.63 eV below the conduction-band bottom.", "Counting from the valence-band top, the study from r²SCAN's energies, in the same gap, has (+3/0) at 0.57 eV; (0/−1) at 2.09 eV. Not all of that study's levels are settled.", "At a charge of −1, it has 2 Sb at 1.96 Å, where O had 2 Sb at 1.98 Å. At a charge of 0, with one unpaired electron and 82% of the atoms' spin on one N, it has 2 Sb at 2.06 Å, where O had 2 Sb at 1.98 Å. At a charge of +2, with one unpaired electron and 88% of the atoms' spin on one N and one O, it has 1 O at 1.31 Å and 2 Sb at 2.07 to 2.15 Å, where O had 2 Sb at 1.98 Å, and one O atom has moved 1.9 Å towards the defect's site. At a charge of +3, it has 1 O at 1.23 Å and 1 Sb at 2.18 Å, where O had 2 Sb at 1.98 Å (of which 1 Sb is now 2.25 Å away), and lies 0.4 Å off the site, and one O atom has moved 2.0 Å towards the defect's site.", "At a charge of +3, HSE06 leaves a force of 1.5 eV/Å, net of any in the perfect cell, on an atom, so that state might gain up to some tenths of an eV by relaxing.", "HSE06 often makes so wide a gap too narrow, by a few tenths of an eV or, in the widest, by over 2 eV, so levels may lie further from one edge or both than is given, and one just inside the true gap may be missed."]}, "run_times": {"this_property": ["Our DFT code, r²SCAN single point (18 atoms, 50 k-points): 13 s on 4 vCPUs (Intel Xeon).", "Our DFT code, HSE06 single point with band energies (18 atoms, 3×3×3 k-mesh, bands at 5 k-points): 63 s on 16 vCPUs (AMD EPYC).", "Our DFT code, r²SCAN single point with band energies (18 atoms, 80 k-points, bands at 4 k-points): 18 s on 4 vCPUs (Intel Xeon).", "Our DFT code, r²SCAN DFPT Γ-point phonons, permittivity and Born charges with their ground state (18 atoms, 50 k-points, further k-points of its own for the field's response): 37 s on 16 vCPUs (AMD EPYC).", "pydefect, finite-size charge corrections, 24 runs: 2 to 3 s each on 4 vCPUs (AMD EPYC), summing to 58 s.", "Its runs, timed or not, include those on the perfect crystal, and the semilocal search for the defect's structures."]}}